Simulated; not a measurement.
{"formula": "Sr4BiP2", "space_group": "I-42d", "property": "optical response and colour of a metal", "method": {"name": "r²SCAN+rVV10", "program": "dft", "known_error": "In our tests on 21 metals, its reflectance near 633 nm missed the measured one by 4 percentage points in the median, but by 19 to 28 in copper, TiN and AuAl₂, and in an earlier test by 38 in VN."}, "notes": ["The spectrum is that of independent particles, without local fields or spin–orbit coupling. The free electrons' damping isn't calculated, but taken as 0.1 eV. The transitions between bands are smeared by 0.1 eV, and their lifetimes, which would smooth peaks and dips, are left out.", "A reflectance is a flat surface's at normal incidence, and the colour is that of its mirror reflection in daylight. They and ε are means over polarisations. The film is free-standing and has that mean ε, and the sunlight is AM1.5G. The sphere is far smaller than the wavelength, and a value for a range is a mean over photon energy.", "The lowest plasmon is taken as the first energy at which ε₁ rises through zero with an ε₂ under 2, or under 5 if that zero is sharp. The strongest peak of energy loss can lie far higher. Over 8 eV ε₁ often grazes zero, so the plasmon can be many eV wide, and another zero could have counted. Its energy hasn't been tested against measurement."], "caution": "The crystal's structure or ground state is in some doubt; see the notes after the results.", "structure": {"cell": {"a": 9.566, "c": 9.455}, "sites": [["Sr", "16e", 0.0726, 0.1724, 0.3169], ["Bi", "4a", 0, 0, 0], ["P", "8d", 0.3764, 0.25, 0.125]], "relaxed_in": "r²SCAN+rVV10", "starting_structure": "a calculated one from the Alexandria database"}, "values": {"unscreened_plasma_energy_of_free_electrons_eV": 1.65, "polarisation_of_plasmon_and_onset": "none, as they are those of the mean ε", "lowest_plasmon_eV": 12.69, "interband_onset_eV": null, "reflectance_percent": {"450 nm": 36, "550 nm": 25, "633 nm": 18, "650 nm": 16}, "permittivity_at_633_nm": {"ε1": 6.0, "ε2": 0.24}, "interband_ε2": {"0.5 eV": 23, "0.75 eV": 8.6, "1 eV": 7.1, "1.25 eV": 3.3, "1.5 eV": 1.5, "2 eV": 0.19, "3 eV": 10, "5 eV": 9.3}, "colour_CIELAB": {"L*": 57, "a*": -4, "b*": -16, "C*": 16}, "sunlight_absorbed_by_an_opaque_piece_percent": 72, "daylight_through_a_10_nm_film_percent": 78, "width_of_hyperbolic_range_eV": 0.0, "absorption_of_a_small_sphere_in_water_um2_per_um3": {"400 to 700 nm": 5.2, "700 to 1350 nm": 12}, "mean_interband_ε2_from_800_to_2500_nm": 7.0}, "ground_state": {"method": "r²SCAN+rVV10", "program": "dft", "energy_above_hull_meV_per_atom": 96, "magnetic_order": "none"}, "notes_on_the_results": {"notes": ["The free electrons' plasma energy is 1.65 eV (1.7 across c and 1.6 along c). The mean ε₁ first rises through zero at 1.25 eV, but with an ε₂ of 3.4 that is too damped to count as a plasmon. With such a loss a zero counts only if its width is under a fifth of its energy, and this one's width is 0.63 eV. The lowest zero that is sharp, or has little loss, is the plasmon at 12.69 eV.", "Up to 8 eV, the mean ε₂ of the transitions between bands has local peaks of 10 at 3.0 eV and 9.3 at 5.0 eV. It is already over 1 at 0.3 eV, the lowest energy that is looked at, so no onset is given. But it falls under 1 higher up. Counting only energies below 5 eV, it stays there longest from 1.59 eV, and that stretch ends at 2.34 eV. A clear window, in which it stays under 1 just above the plasmon, is looked for only where the plasmon lies under 5 eV.", "At 633 nm, depending on the polarisation, it reflects 19% across c and 16% along c, a contrast of 3 points.", "Between 0.5 and 5 eV, a small sphere of it in water absorbs with its most prominent peak at 1.19 eV, where its cross-section for each volume is 21 μm² per μm³ and ε is −2.0 + 3.9i for the polarisation that absorbs most. By 5 eV that cross-section has risen further, to 44. The sphere's plasmon needs ε₁ near −3.5 and a small ε₂.", "From 5.55 eV to 5.90 eV, ε₁ is negative for one polarisation and positive for another, and that is the widest of several such stretches. But to count as hyperbolic it has to be larger in size than ε₂ in both, and no such range is 0.05 eV wide. Within that stretch it comes nearest at 5.80 eV, where ε is −1.4 + 6.2i across c and 0.26 + 6.4i along c.", "The remaining notes are on the crystal's structure and ground state.", "Spin–orbit coupling takes the ground state's density of states at the Fermi level from 0.82 to 0.66 per eV per atom. So large a change may come from a sharp peak, and is then unreliable."]}, "run_times": {"this_property": ["r²SCAN+rVV10 single point with independent-particle optics (14 atoms, 192 k-points, 222 bands, k·p interpolation between the k-points): 82 s on 16 vCPUs (Intel Xeon)."]}}